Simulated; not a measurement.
{"formula": "Rb2NaUTe4", "space_group": "P2/m", "property": "effective masses", "method": {"name": "r²SCAN+rVV10 without spin–orbit coupling or phonons, as the bare bands' conductivity masses, averaged over each edge's carriers at 300 K", "program": "The DFT code and BoltzTraP2 26.3.1"}, "notes": ["A carrier's mass is the harmonic mean over directions.", "The distance to the next band is the least at one k-point, among the states within 0.1 eV of the edge.", "The moments are held in their order, which a real crystal may have lost at 300 K. Another order, even of nearly the same energy, can halve or double a heavy mass.", "Values are capped at 50 mₑ. A heavier mass is only rough, and the interpolation's noise can make it far too light.", "In reality an actinide's 5f bands are much changed by spin–orbit coupling and by correlation, which are left out, so the figures for any edge that is made of them are only a rough guide.", "The remaining notes are on the crystal's structure and ground state.", "A partly filled 5f shell has several states in r²SCAN, and a calculation can end in one that is up to 0.1 eV per atom above the lowest, with another gap and another ranking of the magnetic orders.", "The ground state's moments on uranium are the spins alone, without the orbital moments that spin–orbit coupling brings. The real moments on uranium, and their order, may be quite different, or they may vanish.", "r²SCAN+rVV10 can choose the wrong magnetic order, or give one to a crystal that really has none."], "caution": "Some of these results are doubtful; see the notes after them.", "structure": {"cell": {"a": 7.895, "b": 4.606, "c": 8.696, "beta": 107.33}, "sites": [["Rb", "1a", 0, 0, 0], ["Rb", "1e", 0.5, 0.5, 0], ["Na", "1f", 0, 0.5, 0.5], ["U", "1g", 0.5, 0, 0.5], ["Te", "2m", 0.2597, 0, 0.6998], ["Te", "2n", 0.2835, 0.5, 0.3031]], "relaxed_in": "r²SCAN+rVV10", "starting_structure": "a calculated one from the Alexandria database"}, "values": {"electron_mass_mₑ": 3.4, "electron_masses_by_direction_mₑ": {"along b": 1.2, "at 2° from the normal to the bc plane": 23, "at 2° from c": "over 50"}, "electron_density_of_states_mass_mₑ": 6.9, "effective_density_of_conduction_states_at_300_K_per_cm3": 4.6e+20, "distance_to_the_next_conduction_band_of_its_spin_eV": 0.05, "hole_mass_mₑ": 2.3, "hole_masses_by_direction_mₑ": {"normal to the ab plane": 1.4, "along b": 2.5, "along a": 4.2}, "hole_density_of_states_mass_mₑ": 3.3, "effective_density_of_valence_states_at_300_K_per_cm3": 1.5e+20, "distance_to_the_next_valence_band_of_its_spin_eV": 0.07}, "ground_state": {"method": "r²SCAN+rVV10", "program": "dft", "energy_above_hull_meV_per_atom": 57, "magnetic_order": "antiferromagnetic"}, "notes_on_the_results": {"notes": ["Electrons: 1.23 mₑ along b, 23.4 at 2° from the normal to the bc plane and 78 at 2° from c, with a harmonic mean of 3.44. Their density-of-states mass, with all bands and valleys, is 6.92 mₑ. At the edge's own wavevector, the next band of its spin lies 0.24 eV higher. Among the states within 0.1 eV of the edge, that vertical distance falls to about 0.05 eV.", "The gap of these bands, 0.44 eV, is well under HSE06's, 0.98, so their edges may be other states than the real ones, or have other shapes.", "The magnetic cell is twice as large as the crystal's primitive cell. That folds the bands, so the next band can be the same one, brought from another wavevector.", "The remaining notes are on the crystal's structure and ground state.", "In r²SCAN+rVV10, a gap as narrow as this crystal's is often half the real one, or less."], "on_the_method": {"known_error": "We have no test on magnets or on bands as narrow as its electrons', whose masses depend strongly on the functional, and whose real carriers often hop as small polarons."}}, "run_times": {"this_property": ["r²SCAN+rVV10 single point with band energies, 6 runs (16 atoms, 64 k-points, spin-polarised): from 34 s (bands at 2 k-points) to 2.6 min (bands at 320 k-points) on 16 vCPUs, summing to 9.1 min.", "BoltzTraP2, band interpolation and Boltzmann transport (16 atoms, 16 bands, 477 irreducible k-points): 4 s on 4 vCPUs (AMD EPYC).", "Together these used 2.4 vCPU-hours."]}}